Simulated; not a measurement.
{"formula": "HfAu", "space_group": "P4/nmm", "property": "relaxed structure and ground state", "method": {"name": "LAK", "program": "VASP 6.6.1", "in_general": "The crystal is relaxed with density functional theory in VASP, a plane-wave PAW code, using LAK, a meta-GGA functional, with spin. DFT starts from a learned potential's guess (PET-MAD or PET-OMat) where that lies near the starting structure, and from the starting structure too where the guess goes far. A few collinear magnetic orders are tried wherever a moment survives, and the relaxation keeps the starting symmetry unless such an order lowers it. All this is at 0 K, for perfectly ordered crystals, without zero-point energy, spin–orbit coupling, a Hubbard U or long-range dispersion forces. VASP gives the energies, forces and stresses, and our own optimiser moves the atoms and the cell, with the stress corrected for the finite cutoff."}, "values": {"volume_Å3_per_atom": 20.12, "density_g_per_cm3": 15.49, "formation_energy_eV_per_atom": -0.515, "band_gap_eV": 0.0, "magnetic_order": "none"}, "structure": {"origin_choice": 2, "cell": {"a": 3.53, "c": 6.459}, "sites": [["Hf", "2c", 0.25, 0.25, 0.1476], ["Au", "2c", 0.25, 0.25, 0.6312]], "relaxed_in": "LAK", "starting_structure": "a calculated one from the Materials Project", "before_relaxation": {"space_group": "P4/nmm", "origin_choice": 2, "cell": {"a": 3.484, "c": 6.321}, "sites": [["Hf", "2c", 0.25, 0.25, 0.1484], ["Au", "2c", 0.25, 0.25, 0.6286]]}}, "notes_on_the_results": {"notes": ["Relaxed HfAu: space group P4/nmm, 4 atoms in the primitive cell, 20.12 Å³ per atom, 15.49 g/cm³", "Neighbours: Hf has 6 Au (4 at 2.88, 1 at 3.12 and 1 at 3.34 Å) and 8 Hf (4 at 3.14 and 4 at 3.53 Å). Au has 6 Hf (4 at 2.88, 1 at 3.12 and 1 at 3.34 Å) and 4 Au at 3.02 Å.", "Formation energy: −0.515 eV per atom, from hcp Hf (space group P6_3/mmc) and fcc Au (space group Fm-3m).", "Magnetism: no moments. No lower state came from starting with parallel spins.", "Band gap (LAK): none, so it is a metal. The density of states at the Fermi level, averaged over about 0.1 eV, is 0.46 per eV per atom."]}, "run_times": {"this_calculation": ["VASP, LAK single point, 3 runs (4 atoms, light settings): from 32 s (294 k-points) to 6.8 min (294 k-points, spin-polarised) on 4 vCPUs (AMD EPYC), summing to 9.5 min.", "The learned potential PET-OMat, finite-difference Hessian to precondition DFT's relaxation, 2 runs (4 atoms): 8 to 16 s each on 4 vCPUs (Intel Xeon).", "VASP, LAK relaxation (4 atoms, 294 k-points, 4 steps): 3.0 min on 4 vCPUs (AMD EPYC).", "VASP, LAK relaxation (4 atoms, 1,440 k-points, 3 steps): 3.8 min on 16 vCPUs (AMD EPYC).", "VASP, LAK single point with band energies (4 atoms, 512 k-points, bands at 148 k-points): 4.2 min on 4 vCPUs (AMD EPYC).", "Together these used 2.2 vCPU-hours."]}}